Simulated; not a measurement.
{"title": "Infrared bands before and after a step. First ligand exchange, on α-cristobalite SiO₂(101) with 4.9 single silanols per nm²: GaMe₃ binds at O–H and loses Me as CH₄", "sort": "first ligand exchange", "process": "Steps of this sort occur in a precursor's half-cycle of atomic layer deposition. These molecules and this surface are one of many combinations that were calculated for comparison, and need not be a working process.", "equation": "O–H* + GaMe₃ → O–GaMe₂* + CH₄", "notation": "A star marks what is bound to the surface. Me is methyl.", "surface": "α-cristobalite SiO₂(101) with 4.9 single silanols per nm²", "molecules": ["GaMe₃, trimethylgallium (TMGa)", "CH₄, methane"], "series": [{"series": "on several surfaces: GaMe₃ binds at X–H and loses Me as CH₄", "what_changes": "the surface", "here": "α-cristobalite SiO₂(101) with 4.9 single silanols per nm²"}, {"series": "on α-cristobalite SiO₂(101) with 4.9 single silanols per nm²: MMe₃ binds at O–H and loses Me as CH₄", "what_changes": "the central atom M", "here": "Ga"}, {"series": "on α-cristobalite SiO₂(101) with 4.9 single silanols per nm²: GaL₃ binds at O–H and loses L as HL", "what_changes": "the ligand L", "here": "Me"}, {"series": "on α-cristobalite SiO₂(101) with 4.9 single silanols per nm²: a precursor of Ga binds at O–H and loses Me as CH₄", "what_changes": "the rest of the precursor", "here": "GaMe₃"}, {"series": "on α-cristobalite SiO₂(101) with 4.9 single silanols per nm²: GaMe₃ loses one Me after another, the first as it arrives from the gas", "what_changes": "the number of ligands already lost", "here": 0}], "method": {"structures": "The slab was cut from the bulk crystal, with two sheets of tetrahedra. Its lowest layers are held at the bulk's places, and their cut bonds are capped with H. Its top was annealed with the learned potential PET-MAD-S 1.6, and r²SCAN+rVV10 then chose among several forms. The cell has r²SCAN+rVV10's own lattice constants. A learned potential (or in a few steps a rule) proposed the step's product, and r²SCAN+rVV10 in our DFT code relaxed it and the surface before the step. Lower forms may exist. The periodic cell is 12.86 by 12.86 Å at 99°, with about 10 Å of vacuum along z. For this record each method relaxed all but the 40 held atoms again, in that same cell, by our quasi-Newton optimiser on VASP's forces, to 0.015 eV/Å unless a doubt says otherwise.", "dft": "Plane-wave PAW DFT in VASP 6.6.1, with a cutoff of 520 eV, the Γ point alone, Gaussian smearing of 0.01 eV, a dipole correction, and no spin unless a note says so. A value is r²SCAN+rVV10's unless it names another method.", "vibrations": "Each method's force constants are from central differences of its forces, at ±0.03 Å, or ±0.015 Å for an H on C, N, O, F or another H. Only the atoms whose positions are listed move: the added and the reacting groups, some other groups whose bond to H the step stretches, shortens or turns, and some of the atoms that hold them. The others are held in place, and atoms that a translation of the slab relates share their constants.", "bands": "A band gathers nearby modes with one assignment, and gives their summed intensity and their mean wavenumber, weighted by the intensities of r²SCAN+rVV10's modes. Another method's modes, and those with every moving H replaced by D, are matched by overlap, and left out where that is poor. Modes under 300 cm⁻¹ aren't given, nor the slab's own, nor most that are dark because like groups move out of phase. A band's coupling is the kinetic energy that the held neighbours would have as free masses, as a share of its own. It's stated from 4%, where the band is less sure, and the band is left out from 8%, or from 30% for a ligand's own motion. Some that are given still lie among the slab's own phonons, and would mix with them.", "assignments": "Our code makes the assignments, by each bond's share of the potential energy and the bends' kinetic energies. Shares are rough for bends, and for bonds in a ring or a bridge, so a name with a share under half is unsure too. “On” lists a group's bonded neighbours, and a dash says nothing of a bond's order. Symmetric and antisymmetric compare a bridge's bonds to like atoms, and otherwise the like bonds of the atom that is named first. A group is called hydrogen-bonded if its H points towards a C, N, O or F within 2.2 Å, and weakly so within 2.6 Å. Those limits are 2.3 and 2.9 Å for a heavier chalcogen or halogen, and 1.8 and 2.05 Å for a hydride. A force constant is the Cartesian one between the bond's two atoms, along the bond, and not a valence one.", "intensities": "An intensity is the usual double-harmonic one, per mole of cells, for only the named directions of the field. The normal one is from the slope of the whole cell's dipole, so it includes the slab's screening, and is that for a field in the vacuum. That slope is found from the forces in fields of ±0.1 V/Å in PBEsol, and otherwise from the displacements. The in-plane one sums both directions, from PBEsol's Born charges by perturbation theory, with no dipole correction. These are rough on so few k-points, and what their sum misses zero by is taken off the slab's own heavy atoms. ", "anharmonicity": "“With anharmonicity” is an estimate for stretches of H, which takes each bond as a Morse oscillator whose exponent is from DFT's forces at ±0.06 Å, with one exponent for all of a carbon's H. It's rough for hydrogen-bonded groups."}, "known_errors": ["Against 27 measured bands of groups on oxides and nitrides, mostly as powders or films, r²SCAN+rVV10's wavenumbers (with anharmonicity for stretches of H, and otherwise harmonic) are a median 1.5% off, or 27 cm⁻¹, with 11 too high. 25 are within 6%, and the worst is 9% off. Of 24 differences of 20 cm⁻¹ or more between like bands, 19 have the right sign, and their median error is 60%. 2 more measured bands couldn't be matched with a calculated one. 1 hadn't finished, and couldn't turn the verdict. That missed our marks, which were a median of 2.5%, nine in ten within 6%, four signs in five, and differences to 50%.", "Intensities weren't checked on surfaces. In 21 measured bands of 8 small gases, r²SCAN+rVV10's are a median 18% off, and lie between 0.7 and 1.6 times the measured ones, which are themselves unsure by 10 to 20%.", "On 10 structures, letting one more shell of atoms move moved the bands above 1200 cm⁻¹ by a median of under 0.1% (at most 0.9%), and moved or split the lower ones by a median 0.7% (at most 7.4%). The former's intensities of over 10 km/mol changed by a median of under 1% (at most 87%).", "On 10 structures, a cutoff of 800 eV with finer grids (or on a metal a finer k-mesh and semicore shells) moved the bands above 1200 cm⁻¹ by a median 0.4% (at most 0.9%), and moved or split the lower ones by a median 0.2% (at most 2.1%). The former's intensities of over 10 km/mol changed by a median 3% (at most 25%).", "Wavenumbers are unscaled, and are for this one structure at rest, with its periodic images moving in phase. Overtones, Fermi resonances, line widths, temperature, other conformers and sites, and coupling to groups that are held are all left out."], "before_the_step": {"moving_atoms": "Si₃H₃O₃", "modes_given": "9 of 27", "bands": [{"assignment": "O–H stretch of weakly hydrogen-bonded OH on Si", "at": "O105 O106", "modes": 2, "harmonic_per_cm": {"r²SCAN+rVV10": 3773, "rev-vdW-DF2": 3622, "PBEsol": 3588}, "with_anharmonicity_per_cm": 3582, "harmonic_with_D_per_cm": 2747, "normal_intensity_km_per_mol": {"r²SCAN+rVV10": 8.9, "rev-vdW-DF2": 6.0, "PBEsol": 3.4}, "bond_Å": {"r²SCAN+rVV10": 0.964, "rev-vdW-DF2": 0.976, "PBEsol": 0.979}, "force_constant_eV_per_Å2": 48.9, "hydrogen_bond": "2.55 Å from H to O"}, {"assignment": "O–H stretch of weakly hydrogen-bonded OH on Si", "at": "O98", "modes": 1, "harmonic_per_cm": {"r²SCAN+rVV10": 3697, "rev-vdW-DF2": 3540, "PBEsol": 3493}, "with_anharmonicity_per_cm": 3500, "harmonic_with_D_per_cm": 2693, "bond_Å": {"r²SCAN+rVV10": 0.968, "rev-vdW-DF2": 0.981, "PBEsol": 0.984}, "force_constant_eV_per_Å2": 47.1, "hydrogen_bond": "2.30 Å from H to O"}, {"assignment": "bend of OH on Si", "at": "O98", "share_percent": 61, "mixed_with": "Si–O stretch of OH on Si (21%); motion of the slab's own bonds (17%)", "modes": 1, "harmonic_per_cm": {"r²SCAN+rVV10": 983, "rev-vdW-DF2": 976, "PBEsol": 991}}, {"assignment": "Si–O stretch of OH on Si", "at": "O98 O105 O106", "share_percent": 51, "mixed_with": "bend of OH on Si (29%); motion of the slab's own bonds (20%)", "modes": 5, "harmonic_per_cm": {"r²SCAN+rVV10": 915, "rev-vdW-DF2": 894, "PBEsol": 905}, "range_per_cm": [891, 957], "harmonic_with_D_per_cm": 873, "bond_Å": {"r²SCAN+rVV10": 1.63, "rev-vdW-DF2": 1.644, "PBEsol": 1.641}, "force_constant_eV_per_Å2": 26.4}], "strongest_left_out_for_their_coupling": ["torsion of OH on Si"]}, "after_the_step": {"moving_atoms": "GaSi₃C₂H₈O₃", "modes_given": "25 of 51", "bands": [{"assignment": "O–H stretch of weakly hydrogen-bonded OH on Si", "at": "O106", "modes": 1, "harmonic_per_cm": {"r²SCAN+rVV10": 3636, "rev-vdW-DF2": 3441, "PBEsol": 3380}, "with_anharmonicity_per_cm": 3430, "harmonic_with_D_per_cm": 2649, "bond_Å": {"r²SCAN+rVV10": 0.971, "rev-vdW-DF2": 0.986, "PBEsol": 0.99}, "force_constant_eV_per_Å2": 45.7, "hydrogen_bond": "2.23 Å from H to O"}, {"assignment": "O–H stretch of weakly hydrogen-bonded OH on Ga and Si", "at": "O105", "modes": 1, "harmonic_per_cm": {"r²SCAN+rVV10": 3585, "rev-vdW-DF2": 3433, "PBEsol": 3383}, "with_anharmonicity_per_cm": 3377, "harmonic_with_D_per_cm": 2612, "normal_intensity_km_per_mol": {"r²SCAN+rVV10": 0.3, "rev-vdW-DF2": 0.1, "PBEsol": 7.8}, "bond_Å": {"r²SCAN+rVV10": 0.975, "rev-vdW-DF2": 0.987, "PBEsol": 0.991}, "force_constant_eV_per_Å2": 44.4, "hydrogen_bond": "2.21 Å from H to O"}, {"assignment": "antisymmetric C–H stretch of CH₃ on Ga", "at": "C118 C122", "modes": 4, "harmonic_per_cm": {"r²SCAN+rVV10": 3114, "rev-vdW-DF2": 3034, "PBEsol": 3054}, "range_per_cm": [3107, 3130], "by_field_per_cm": {"normal": 3118, "in_plane": 3111}, "with_anharmonicity_per_cm": 2987, "harmonic_with_D_per_cm": 2304, "normal_intensity_km_per_mol": {"r²SCAN+rVV10": 12, "rev-vdW-DF2": 9.3, "PBEsol": 5.5}, "in_plane_intensity_km_per_mol": {"PBEsol": 15}, "bond_Å": {"r²SCAN+rVV10": 1.092, "rev-vdW-DF2": 1.1, "PBEsol": 1.102}, "force_constant_eV_per_Å2": 30.5}, {"assignment": "symmetric C–H stretch of CH₃ on Ga", "at": "C118 C122", "modes": 2, "harmonic_per_cm": {"r²SCAN+rVV10": 3025, "rev-vdW-DF2": 2949, "PBEsol": 2961}, "with_anharmonicity_per_cm": 2898, "harmonic_with_D_per_cm": 2171, "normal_intensity_km_per_mol": {"r²SCAN+rVV10": 3.2, "rev-vdW-DF2": 3.2, "PBEsol": 1.9}, "in_plane_intensity_km_per_mol": {"PBEsol": 5.0}, "bond_Å": {"r²SCAN+rVV10": 1.093, "rev-vdW-DF2": 1.101, "PBEsol": 1.102}, "force_constant_eV_per_Å2": 30.5}, {"assignment": "antisymmetric deformation of CH₃ on Ga", "at": "C118 C122", "modes": 4, "harmonic_per_cm": {"r²SCAN+rVV10": 1448, "rev-vdW-DF2": 1406, "PBEsol": 1382}, "range_per_cm": [1440, 1454], "harmonic_with_D_per_cm": 1046, "normal_intensity_km_per_mol": {"r²SCAN+rVV10": 3.9, "rev-vdW-DF2": 4.0, "PBEsol": 4.6}, "in_plane_intensity_km_per_mol": {"PBEsol": 12}}, {"assignment": "umbrella of CH₃ on Ga", "at": "C118 C122", "modes": 2, "harmonic_per_cm": {"r²SCAN+rVV10": 1229, "rev-vdW-DF2": 1198, "PBEsol": 1177}, "range_per_cm": [1226, 1231], "harmonic_with_D_per_cm": 957, "normal_intensity_km_per_mol": {"r²SCAN+rVV10": 4.8, "rev-vdW-DF2": 3.4, "PBEsol": 4.9}, "in_plane_intensity_km_per_mol": {"PBEsol": 14}}, {"assignment": "bend of OH on Ga and Si", "at": "O105", "modes": 1, "harmonic_per_cm": {"r²SCAN+rVV10": 1089, "rev-vdW-DF2": 1073, "PBEsol": 1072}, "harmonic_with_D_per_cm": 815}, {"assignment": "Si–O stretch of O on Ga and Si", "at": "O98", "share_percent": 80, "modes": 1, "harmonic_per_cm": {"r²SCAN+rVV10": 1026, "rev-vdW-DF2": 977, "PBEsol": 986}, "harmonic_with_D_per_cm": 1026, "bond_Å": {"r²SCAN+rVV10": 1.597, "rev-vdW-DF2": 1.612, "PBEsol": 1.611}, "force_constant_eV_per_Å2": 29.8}, {"assignment": "bend of OH on Si", "at": "O106", "share_percent": 73, "modes": 1, "harmonic_per_cm": {"r²SCAN+rVV10": 1011, "rev-vdW-DF2": 1020, "PBEsol": 1027}, "harmonic_with_D_per_cm": 776}, {"assignment": "Si–O stretch of OH on Si", "at": "O106", "modes": 1, "harmonic_per_cm": {"r²SCAN+rVV10": 921, "rev-vdW-DF2": 890, "PBEsol": 901}, "harmonic_with_D_per_cm": 925, "bond_Å": {"r²SCAN+rVV10": 1.628, "rev-vdW-DF2": 1.642, "PBEsol": 1.639}, "force_constant_eV_per_Å2": 26.3}, {"assignment": "Si–O stretch of OH on Ga and Si", "at": "O105", "modes": 1, "harmonic_per_cm": {"r²SCAN+rVV10": 861, "rev-vdW-DF2": 833, "PBEsol": 844}, "harmonic_with_D_per_cm": 861, "bond_Å": {"r²SCAN+rVV10": 1.663, "rev-vdW-DF2": 1.674, "PBEsol": 1.67}, "force_constant_eV_per_Å2": 20.5}, {"assignment": "rock of CH₃ on Ga", "at": "C118 C122", "modes": 3, "harmonic_per_cm": {"r²SCAN+rVV10": 745, "rev-vdW-DF2": 738, "PBEsol": 728}, "range_per_cm": [712, 772], "by_field_per_cm": {"normal": 767, "in_plane": 740}, "harmonic_with_D_per_cm": 581}, {"assignment": "antisymmetric Ga–C stretch of CH₃ on Ga", "at": "C118 C122", "modes": 1, "harmonic_per_cm": {"r²SCAN+rVV10": 614, "rev-vdW-DF2": 599}, "harmonic_with_D_per_cm": 565, "normal_intensity_km_per_mol": {"r²SCAN+rVV10": 1.2, "rev-vdW-DF2": 6.6}, "bond_Å": {"r²SCAN+rVV10": 1.947, "rev-vdW-DF2": 1.956, "PBEsol": 1.941}, "force_constant_eV_per_Å2": 12.8}, {"assignment": "symmetric Ga–C stretch of CH₃ on Ga", "at": "C118 C122", "share_percent": 49, "mixed_with": "Ga–O stretch of O on Ga and Si (20%); motion of the slab's own bonds (17%)", "coupling_percent": 20, "modes": 2, "harmonic_per_cm": {"r²SCAN+rVV10": 552, "rev-vdW-DF2": 545}, "range_per_cm": [539, 563], "by_field_per_cm": {"normal": 558, "in_plane": 549}, "harmonic_with_D_per_cm": 514, "bond_Å": {"r²SCAN+rVV10": 1.946, "rev-vdW-DF2": 1.956, "PBEsol": 1.941}, "force_constant_eV_per_Å2": 12.8}], "strongest_left_out_for_their_coupling": ["bend of OH on Ga and Si", "torsion of OH on Si", "Ga–O stretch of O on Ga and Si", "Ga–O stretch of OH on Ga and Si"]}, "difference_spectrum": {"about": "r²SCAN+rVV10's harmonic spectrum of the moving groups alone, after the step less before, for a field along the normal, with Gaussian lines 20 cm⁻¹ wide at half height. These are its largest peaks above 1150 cm⁻¹ that come from the bands given, each as the km/mol of one line of the same height. A band that only shifts makes a loss beside a gain, though one of the two can be too low or too weak to be listed. Gases aren't included. Nor are any groups that were held, whose intensities can change by as much or more, as an adsorbate screens or turns them.", "peaks": [{"per_cm": 3773, "loss": 8.9, "mostly": "O–H stretch of weakly hydrogen-bonded OH on Si"}, {"per_cm": 3697, "mostly": "O–H stretch of weakly hydrogen-bonded OH on Si"}, {"per_cm": 3636, "mostly": "O–H stretch of weakly hydrogen-bonded OH on Si"}, {"per_cm": 3112, "gain": 8.2, "mostly": "antisymmetric C–H stretch of CH₃ on Ga"}, {"per_cm": 3026, "gain": 3.2, "mostly": "symmetric C–H stretch of CH₃ on Ga"}, {"per_cm": 1449, "gain": 3.4, "mostly": "antisymmetric deformation of CH₃ on Ga"}, {"per_cm": 1230, "gain": 4.7, "mostly": "umbrella of CH₃ on Ga"}], "held_groups": "By PBEsol's forces in fields of ±0.1 V/Å, and with each bond as a local mode, the held bonds' stretches' summed normal intensity goes from 35 to 29 km/mol for 5 O–H."}, "run_times": ["r²SCAN+rVV10 relaxation in VASP, after a rough warm-up in PBEsol, 2 runs (112 to 120 atoms): 509 to 1,971 s each on 32 vCPUs (AMD EPYC, Intel Xeon).", "r²SCAN+rVV10 force constants and dipole derivatives by finite differences in VASP, after a rough warm-up in PBEsol, 9 runs (112 to 120 atoms): 931 to 8,544 s each on 32 vCPUs (AMD EPYC, Intel Xeon).", "rev-vdW-DF2 relaxation in VASP, after a rough warm-up in PBEsol, 2 runs (112 to 120 atoms): 1,349 to 2,415 s each on 16 vCPUs (AMD EPYC).", "rev-vdW-DF2 force constants and dipole derivatives by finite differences in VASP, after a rough warm-up in PBEsol, 7 runs (112 to 120 atoms): 891 to 11,806 s each on 16 vCPUs (AMD EPYC).", "PBEsol relaxation in VASP, after a rough warm-up in PBEsol, 2 runs (112 to 120 atoms): 649 to 726 s each on 16 vCPUs (AMD EPYC).", "PBEsol force constants and dipole derivatives by finite differences in VASP, after a rough warm-up in PBEsol, 7 runs (112 to 120 atoms): 567 to 4,579 s each on 16 vCPUs (AMD EPYC, Intel Xeon).", "PBEsol Born charges by perturbation theory in VASP, after a rough warm-up in PBEsol, 2 runs (112 to 120 atoms): 2,656 to 4,441 s each on 16 vCPUs (AMD EPYC, Intel Xeon).", "PBEsol forces in two fields along the normal in VASP, after a rough warm-up in PBEsol, 2 runs (112 to 120 atoms): 276 to 379 s each on 16 vCPUs (AMD EPYC, Intel Xeon)."]}